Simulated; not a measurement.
{"formula": "Nb", "space_group": "P6/mmm", "property": "optical response and colour of a metal", "method": {"name": "r²SCAN", "program": "dft", "known_error": "In our tests on 21 metals, its reflectance near 633 nm missed the measured one by 4 percentage points in the median, but by 19 to 28 in copper, TiN and AuAl₂, and in an earlier test by 38 in VN."}, "notes": ["The spectrum is that of independent particles, without local fields or spin–orbit coupling. The free electrons' damping isn't calculated, but taken as 0.1 eV. The transitions between bands are smeared by 0.1 eV, and their lifetimes, which would smooth peaks and dips, are left out.", "A reflectance is a flat surface's at normal incidence, and the colour is that of its mirror reflection in daylight. They and ε are means over polarisations. The film is free-standing and has that mean ε, and the sunlight is AM1.5G. The sphere is far smaller than the wavelength, and a value for a range is a mean over photon energy.", "The lowest plasmon is taken as the first energy at which ε₁ rises through zero with an ε₂ under 2, or under 5 if that zero is sharp. The strongest peak of energy loss can lie far higher. Over 8 eV ε₁ often grazes zero, so the plasmon can be many eV wide, and another zero could have counted. Its energy hasn't been tested against measurement."], "caution": "The crystal's structure or ground state is in some doubt; see the notes after the results.", "structure": {"cell": {"a": 4.886, "c": 2.664}, "sites": [["Nb", "1a", 0, 0, 0], ["Nb", "2d", "1/3", "2/3", 0.5]], "relaxed_in": "r²SCAN", "starting_structure": "a calculated one from the Alexandria database"}, "values": {"unscreened_plasma_energy_of_free_electrons_eV": 6.57, "least_unscreened_plasma_energy_over_polarisations_eV": 5.65, "polarisation_of_plasmon_and_onset": "along c", "lowest_plasmon_eV": 20.53, "interband_onset_eV": null, "reflectance_percent": {"450 nm": 61, "550 nm": 66, "633 nm": 67, "650 nm": 67}, "permittivity_at_633_nm": {"ε1": -10, "ε2": 33}, "interband_ε2": {"0.5 eV": 78, "0.75 eV": 53, "1 eV": 50, "1.25 eV": 55, "1.5 eV": 41, "2 eV": 32, "3 eV": 21, "5 eV": 12}, "plasmonic_quality_−ε1/ε2_at_633_nm": 0.31, "colour_CIELAB": {"L*": 85, "a*": 1, "b*": 4, "C*": 4}, "sunlight_absorbed_by_an_opaque_piece_percent": 30, "daylight_through_a_10_nm_film_percent": 15, "width_of_hyperbolic_range_eV": 0.0, "absorption_of_a_small_sphere_in_water_um2_per_um3": {"400 to 700 nm": 11, "700 to 1350 nm": 2.9}, "mean_interband_ε2_from_800_to_2500_nm": 52}, "measured": ["Measured on Nb (Im-3m): plasma energy 7.91 eV (from infrared Drude fit, optical).", "Measured on Nb (Im-3m): plasma energy 7.21 eV (from infrared Drude fit, optical)."], "ground_state": {"method": "r²SCAN", "program": "dft", "energy_above_hull_meV_per_atom": 189, "magnetic_order": "none"}, "notes_on_the_results": {"notes": ["The free electrons' plasma energy is 6.57 eV (5.7 across c and 8.1 along c). The plasmon is given for light polarised along c, where the crystal conducts best. That polarisation's ε₁ first rises through zero at 12.06 eV, but with an ε₂ of 2.6 that is too damped to count as a plasmon. With such a loss a zero counts only if its width is under a fifth of its energy, and this one's width is 2.67 eV. The lowest zero that is sharp, or has little loss, is the plasmon at 20.53 eV.", "For light polarised along c, the ε₂ of the transitions between bands is already over 1 at 0.3 eV, the lowest energy that is looked at, so no onset is given. A clear window, in which it stays under 1 just above the plasmon, is looked for only where the plasmon lies under 5 eV.", "The absorption of a small sphere of it in water has no strong, clear peak between 0.5 and 5 eV, but rises to 37 μm² per μm³ by 5 eV. The sphere's plasmon needs ε₁ near −3.5 and a small ε₂.", "The remaining notes are on the crystal's structure and ground state.", "Another structure of this formula, a measured one (COD 9008546) in space group Im-3m, lies 189 meV per atom below the crystal."]}, "run_times": {"this_property": ["r²SCAN single point with independent-particle optics (3 atoms, 1,296 k-points, 53 bands, k·p interpolation between the k-points): 42 s on 4 vCPUs (Intel Xeon)."]}}